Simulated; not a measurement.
{"molecule": "Sn(NEtMe)4", "what": "The cross section and rate for the ionisation of tetrakis(ethylmethylamido)tin by electrons, with its polarisability, in the gas", "formula": "C12H32N4Sn", "ligands": {"NEtMe": "ethylmethylamido"}, "about": "Each species is calculated as one molecule in vacuum, in its lowest form found. Molecules are chosen to fill series, and some have never been made.", "series": ["The ions of M(NEtMe)4, in the gas", "The ions of SnX4, in the gas", "The ions of SnCl₄₋ₙ(NEtMe)ₙ, in the gas", "The ions of Sn(NEtMe)ₙ, in the gas"], "method": {"structure": "The lowest form found of the neutral, a singlet, from starts that the learned potential OrbMol-v2 proposed. It was relaxed in ωB97X-D3(BJ), in PySCF.", "cross_section": "The binary-encounter-Bethe (BEB) model of Kim and Rudd (Phys. Rev. A 50, 3954), a formula with no fitted constant, on the binding and kinetic energies of Hartree–Fock orbitals from PySCF 2.15.1. Those are in def2-TZVP. The level with the largest share (72%) of the orbital that ωB97X-D3(BJ)'s ion lacks is moved to ωB97M-V's vertical ionisation energy, as is any that lies above that, and the others keep Hartree–Fock's energies, which are often too deep. The rates depend strongly on those levels, so they're rougher than the peak. It's the total over all the ions that a collision gives, but leaves out excitation followed by autoionisation. Orbitals of like energies are listed together. Atoms beyond Ne have that basis uncontracted, and SBKJC core potentials, after Huo and Kim (Chem. Phys. Lett. 319, 576). Ionisation from those cores is left out.", "on_G₀W₀'s_levels": "The same sum, on ωB97X-D3(BJ)'s orbitals in that basis, with their binding energies from PySCF's G₀W₀ (density-fitted, by analytic continuation), and with no level moved. Each estimates a band of the photoelectron spectrum, without spin–orbit coupling, though beyond about 20 eV a real band often breaks up into satellites. Levels that DFT puts deeper than 40 eV only keep DFT's energies, and are marked so. A level's make-up is Löwdin's, in the free atoms' orbitals.", "dipole_and_polarisability": "ωB97M-V without its VV10 term, in PySCF, with all electrons in x2c-TZVPPall and diffuse functions. The polarisability is the electronic part alone, from the dipole in small static fields."}, "checks_against_measurements": ["On 13 measured peak cross sections of main-group molecules (etchants, CO2 and halides of Si, Ga, Ge and Sn), BEB on Hartree–Fock's levels is off by a mean of 1.54 Å² (20.6%), and it misses the limits that were set beforehand (20% in values, 50% in their differences, and 85% of those with the right sign). Its mean signed error is -9.8%, and its largest is 3.71 Å². Its differences between related molecules are 38% off, and 10 of the 11 that are clearly not zero have the right sign. On those 13, BEB on G₀W₀'s levels is off by 22.7%, and misses the limits too. On 7 more (alcohols, oxides of nitrogen and C2H2), which are too few to judge, the two are off by 12.5% and 20.6%, or 16.1% and 19.5% with a rough value for SiMe4.", "The rates, and the cross sections away from the peak, aren't checked.", "On 240 measured photoelectron bands up to 20 eV, of 50 small closed-shell molecules with no metal (matched in order), G₀W₀ is off by a mean of 0.24 eV (1.6%) and at most 1.0 eV, which passes the limit of 3% that was set beforehand. On 58 measured first bands of closed shells, many with heavy atoms, G₀W₀ is off by a mean of 0.15 eV (1.3%) and at most 0.5 eV, which passes the limit of 3% that was set beforehand. Radicals' aren't checked.", "On 16 measured polarisabilities (of hydrides, halides, three metallocenes and OsO4), ωB97M-V is off by a mean of 0.31 Å³ (3.6%), which passes the limit of 6% that was set beforehand, as do its trends. It had no case like this one, so this counts as unchecked."], "vertical_ionisation_energy_eV": {"ωB97M-V": 7.49, "PBE0-D3(BJ)": 6.98, "r²SCAN-D4": 6.63, "B2GP-PLYP-D3(BJ)": 7.45}, "Hartree–Fock_orbitals_[binding_eV,kinetic_eV,electrons]": [[8.9, 43.3, 2, "moved to the ionisation energy"], [9.2, 42.2, 4], [9.8, 40.1, 2], [11.9, 37.6, 4], [12.2, 36.6, 2], [13.0, 32.1, 4], [13.3, 35.6, 4], [13.4, 31.1, 4], [13.7, 31.3, 6], [14.3, 30.3, 4], [14.7, 29.3, 6], [15.2, 27.9, 4], [15.5, 27.1, 2], [15.8, 30.4, 4], [16.3, 29.6, 4], [16.6, 30.0, 6], [17.1, 27.1, 4], [17.5, 24.8, 4], [18.5, 27.6, 2], [21.5, 36.4, 6], [22.2, 32.6, 2], [24.2, 37.2, 8], [27.2, 36.8, 8], [32.0, 45.2, 8], [305.7, 436.0, 24], [422.5, 601.9, 8]], "BEB_cross_section_Å²": {"8 eV": 0.105, "10 eV": 0.769, "12 eV": 1.98, "15 eV": 5.32, "20 eV": 14.6, "30 eV": 29.0, "50 eV": 41.4, "70 eV": 44.3, "100 eV": 43.3, "200 eV": 34.4, "500 eV": 20.2, "1000 eV": 12.2}, "its_peak": {"eV": 76, "Å²": 44.3}, "BEB_rate_coefficient_for_Maxwellian_electrons_m³_per_s": {"kT = 2 eV": {"value": 1.2e-15, "with_the_methods'_highest_and_lowest_ionisation_energies": [1.2e-15, 1.7e-15]}, "kT = 3 eV": {"value": 8.7e-15, "with_the_methods'_highest_and_lowest_ionisation_energies": [8.7e-15, 1e-14]}, "kT = 5 eV": {"value": 5.5e-14, "with_the_methods'_highest_and_lowest_ionisation_energies": [5.5e-14, 5.9e-14]}, "kT = 10 eV": {"value": 2.9e-13, "with_the_methods'_highest_and_lowest_ionisation_energies": [2.9e-13, 3e-13]}}, "on_G₀W₀'s_levels": {"G₀W₀_levels_[binding_eV,kinetic_eV,electrons,make-up]": [[7.7, 44.4, 2, "76% N 2p"], [8.0, 43.3, 4, "73% N 2p"], [8.6, 40.9, 2, "68% N 2p"], [10.9, 38.4, 4, "38% N 2p, 28% C 2p"], [11.3, 37.3, 2, "38% N 2p, 28% C 2p"], [12.1, 32.8, 4, "48% C 2p, 38% H 1s"], [12.3, 37.6, 2, "65% C 2p, 21% H 1s"], [12.4, 32.8, 6, "56% C 2p, 35% H 1s"], [12.8, 32.0, 6, "56% C 2p, 31% H 1s"], [13.3, 31.0, 4, "53% C 2p, 35% H 1s"], [13.7, 30.0, 6, "59% C 2p, 32% H 1s"], [14.1, 28.2, 4, "55% C 2p, 31% H 1s"], [14.5, 28.7, 4, "58% C 2p, 27% H 1s"], [14.5, 31.9, 2, "54% C 2p, 21% H 1s"], [15.0, 30.1, 4, "54% C 2p, 21% H 1s"], [15.3, 30.6, 6, "56% C 2p, 21% H 1s"], [15.7, 27.7, 4, "54% C 2p, 22% H 1s"], [16.0, 25.4, 4, "53% C 2p, 22% H 1s"], [16.9, 29.2, 2, "38% C 2p, 26% N 2p"], [19.1, 37.4, 6, "31% H 1s, 27% C 2p"], [19.7, 32.3, 2, "24% H 1s, 23% C 2s"], [21.3, 38.2, 8, "38% C 2s, 32% H 1s"], [23.7, 37.8, 8, "53% C 2s, 26% H 1s"], [27.1, 45.8, 8, "40% N 2s, 28% C 2s"], [279.7, 435.5, 24, "99% C 1s", "DFT's"], [391.4, 601.4, 8, "100% N 1s", "DFT's"]], "BEB_cross_section_Å²": {"8 eV": 0.0494, "10 eV": 1.4, "12 eV": 3.07, "15 eV": 8.06, "20 eV": 19.4, "30 eV": 35.7, "50 eV": 48.7, "70 eV": 51.1, "100 eV": 49.4, "200 eV": 38.7, "500 eV": 22.5, "1000 eV": 13.6}, "its_peak": {"eV": 72, "Å²": 51.1}, "BEB_rate_coefficient_for_Maxwellian_electrons_m³_per_s": {"kT = 2 eV": 1.9e-15, "kT = 3 eV": 1.3e-14, "kT = 5 eV": 7.4e-14, "kT = 10 eV": 3.6e-13}, "agreement": "Its first level, at 7.74 eV, is 3% above ωB97M-V's vertical ionisation energy. Its peak is 15% above that on Hartree–Fock's levels, and its rate at kT = 3 eV is 45% above theirs."}, "in_ωB97M-V": {"dipole_moment_D": 0.53, "mean_polarisability_Å³": 32.8}, "atoms_in_ωB97X-D3(BJ)_Å": "Sn 0.000 0.000 0.000; C 0.688 3.035 -2.790; C -0.292 1.982 -2.271; N 0.360 0.765 -1.819; C 0.770 -0.136 -2.876; H 1.394 3.327 -1.996; H 1.277 2.654 -3.639; H 0.155 3.938 -3.131; H -1.031 1.746 -3.066; H -0.871 2.404 -1.433; H 1.164 -1.077 -2.455; H -0.069 -0.404 -3.552; H 1.574 0.291 -3.505; C -3.347 1.894 1.760; C -2.105 1.014 1.906; N -1.029 1.392 1.004; C -0.295 2.579 1.402; H -3.737 1.840 0.731; H -3.123 2.949 1.980; H -4.141 1.570 2.453; H -1.758 1.047 2.961; H -2.377 -0.036 1.709; H -0.937 3.479 1.389; H 0.540 2.768 0.708; H 0.138 2.494 2.420; C -2.979 -0.629 -1.227; C -2.056 -1.838 -1.162; N -1.049 -1.732 -0.113; C -0.268 -2.952 0.003; H -2.426 0.300 -1.439; H -3.517 -0.494 -0.277; H -3.722 -0.755 -2.029; H -2.663 -2.743 -0.964; H -1.589 -1.999 -2.158; H 0.514 -2.846 0.768; H 0.230 -3.246 -0.945; H -0.916 -3.797 0.305; C 0.753 -0.848 2.988; C 1.979 -0.977 2.094; N 1.812 -0.307 0.820; C 2.980 -0.390 -0.032; H 0.920 -1.350 3.953; H -0.138 -1.313 2.531; H 0.523 0.209 3.184; H 2.225 -2.054 1.957; H 2.853 -0.538 2.616; H 3.236 -1.432 -0.320; H 3.865 0.033 0.482; H 2.822 0.194 -0.951", "run_times": ["ωB97X-D3(BJ) relaxations of a neutral species, with its vibrations, and its single points in four functionals and with spin–orbit coupling, and its ions at that structure, its Hartree–Fock orbitals and its dipole in small fields, in PySCF (49 atoms): 18,165 s on 32 vCPUs (Intel Xeon).", "ωB97X-D3(BJ) single points of a neutral and its cation, with the neutral's Hartree–Fock orbitals and G0W0 levels, in PySCF (49 atoms): 2,115 s on 60 vCPUs (AMD EPYC)."]}